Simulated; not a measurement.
{"formula": "AgGa2S4", "space_group": "P-42m", "property": "optical response and colour of a metal", "method": {"name": "r²SCAN", "program": "dft", "known_error": "In our tests on 21 metals, its reflectance near 633 nm missed the measured one by 4 percentage points in the median, but by 19 to 28 in copper, TiN and AuAl₂, and in an earlier test by 38 in VN."}, "notes": ["The spectrum is that of independent particles, without local fields or spin–orbit coupling. The free electrons' damping isn't calculated, but taken as 0.1 eV. The transitions between bands are smeared by 0.1 eV, and their lifetimes, which would smooth peaks and dips, are left out.", "A reflectance is a flat surface's at normal incidence, and the colour is that of its mirror reflection in daylight. They and ε are means over polarisations. The film is free-standing and has that mean ε, and the sunlight is AM1.5G. The sphere is far smaller than the wavelength, and a value for a range is a mean over photon energy. The dip is the lowest clear local minimum from 390 to 750 nm, and its place is only rough.", "These are the figures of the magnetic order that is given, and can change much with that order. The plasma energy and colour can be far off if the moments are false.", "The lowest plasmon is taken as the first energy at which ε₁ rises through zero with an ε₂ under 2, or under 5 if that zero is sharp. The strongest peak of energy loss can lie far higher."], "caution": "The crystal's structure or ground state is in some doubt; see the notes after the results.", "structure": {"cell": {"a": 5.063, "c": 6.052}, "sites": [["Ag", "1a", 0, 0, 0], ["Ga", "2f", 0.5, 0, 0.5], ["S", "4n", 0.2669, 0.2669, 0.2669]], "relaxed_in": "r²SCAN", "starting_structure": "a calculated one from the Alexandria database"}, "values": {"unscreened_plasma_energy_of_free_electrons_eV": 2.48, "least_unscreened_plasma_energy_over_polarisations_eV": 1.08, "polarisation_of_plasmon_and_onset": "across c", "lowest_plasmon_eV": 1.47, "interband_onset_eV": null, "width_of_clear_window_above_plasmon_eV": 0.0, "reflectance_percent": {"450 nm": 13, "550 nm": 10, "633 nm": 11, "650 nm": 11}, "permittivity_at_633_nm": {"ε1": 3.1, "ε2": 1.8}, "dip_in_reflectance": {"wavelength_nm": 550, "reflectance_percent": 10}, "interband_ε2": {"0.5 eV": 5.3, "0.75 eV": 3.1, "1 eV": 2.4, "1.25 eV": 1.6, "1.5 eV": 1.2, "2 eV": 1.6, "3 eV": 0.27, "5 eV": 4.6}, "colour_CIELAB": {"L*": 39, "a*": 4, "b*": -7, "C*": 8}, "sunlight_absorbed_by_an_opaque_piece_percent": 76, "daylight_through_a_10_nm_film_percent": 87, "width_of_hyperbolic_range_eV": 0.51, "absorption_of_a_small_sphere_in_water_um2_per_um3": {"400 to 700 nm": 4.4, "700 to 1350 nm": 16}, "mean_interband_ε2_from_800_to_2500_nm": 2.5}, "ground_state": {"method": "r²SCAN", "program": "dft", "energy_above_hull_meV_per_atom": 98, "magnetic_order": "ferromagnetic", "kind_of_order_is_decided_in_this_method": false}, "notes_on_the_results": {"notes": ["The free electrons' plasma energy is 2.48 eV (2.9 across c and 1.1 along c). The plasmon is given for light polarised across c, where the crystal conducts best. With the transitions between bands, the lowest plasmon lies at 1.47 eV, where that polarisation's ε₁ rises through zero and ε₂, with the free electrons' part, is 1.8. By axis, the lowest plasmons are: 1.47 eV across c and none under 8 eV (a zero at 0.42 eV is too damped) along c.", "Up to 8 eV, the mean ε₂ of the transitions between bands has local peaks of 2.3 at 1.8 eV and 9.7 at 5.8 eV. For light polarised across c, the ε₂ of the transitions between bands is already over 1 at 0.3 eV, the lowest energy that is looked at, so no onset is given. But it falls under 1 higher up. Counting only energies below 5 eV, it stays there longest from 2.26 eV, and that stretch ends at 3.75 eV. It is over 1 at the plasmon, so no clear window, in which it would stay under 1, opens there.", "At 633 nm, by axis, ε is 2.2 + 1.4i across c and 4.9 + 2.6i along c. Depending on the polarisation, it reflects 7% across c and 18% along c, a contrast of 10 points by the unrounded values.", "Between 0.5 and 5 eV, a small sphere of it in water absorbs with its most prominent peak at 1.17 eV, where its cross-section for each volume is 25 μm² per μm³ and ε is −2.6 + 3.1i for the polarisation that absorbs most. The sphere's plasmon needs ε₁ near −3.5 and a small ε₂.", "From 0.58 eV to 1.09 eV the crystal is hyperbolic: ε₁ is negative for one polarisation and positive for another, and in both larger in size than ε₂. The loss matters least at 0.71 eV, where ε is −14 + 7.0i across c and 3.3 + 1.6i along c. Its lower end is set by the positive ε₁, and just beyond it ε is 2.5 + 2.5i along c. Its upper end is set by the negative ε₁, and just beyond it ε is −3.4 + 3.5i across c.", "The remaining notes are on the crystal's structure and ground state.", "The magnetic order is undecided, since no order with opposed spins was tried. DFT often gives a metal weak moments that the real one lacks, so this one's may not be real."]}, "run_times": {"this_property": ["r²SCAN single point with independent-particle optics (7 atoms, 588 k-points, 294-point k-mesh for the optics, 80 bands, k·p interpolation between the k-points, spin-polarised): 1.8 min on 4 vCPUs (AMD EPYC)."]}}